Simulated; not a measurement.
{"formula": "Hf6PdCu", "space_group": "I4/mmm", "property": "orbital make-up of the electronic states", "method": {"name": "r²SCAN, with Löwdin's projections of the states", "program": "our DFT code", "known_error": "In our tests on 61 crystals, our DFT code and VASP agreed within 0.05 eV on a centre and 1 point on a share nine times in ten, but another choice of orbitals often changes a share by 10 to 60% of itself, and typically moves a centre by 0.1 eV, or by 0.3 for an early metal's d and 0.7 for a metal's p."}, "notes": ["Our DFT code projects the states on free atoms' orbitals, made orthogonal by Löwdin's method, and our own script averages over energy, so counts and shares are approximate.", "A shell's centre is the mean energy of the middle 80% of its filled states, over all its element's atoms, and its marks are the means around their 10% and 90% points. Its count includes its share of the bonds, so a formally empty shell has one too.", "Energies are from the Fermi level, and states are counted down to −12 eV, or −17 for Hf 5d. A shell may have gaps between its marks, so its centre is a mean and needn't be a level. Weight in a distant band can pull a mark far out, and the centre too.", "Densities of states are of both spins, and are converged to about 5%, except beside narrow peaks and in dips. Those at the Fermi level are averaged over about 0.1 eV, so beside a steep edge they take in its tail.", "The rest of the states lies in shells that aren't named, such as most elements' outer s, or in no orbital, as between the atoms. Most metals' empty p shells aren't projected on, so their neighbours' counts and shares take in part of that weight.", "These states are calculated without spin–orbit coupling, which would split Hf 5d."], "structure": {"cell": {"a": 4.471, "c": 15.804}, "sites": [["Hf", "4e", 0, 0, 0.251], ["Hf", "8g", 0, 0.5, 0.1127], ["Pd", "2a", 0, 0, 0], ["Cu", "2b", 0, 0, 0.5]], "relaxed_in": "r²SCAN", "starting_structure": "a calculated one from the Alexandria database"}, "values": {"filled_shells": {"Hf 5d": {"electrons_per_atom": 3.1, "centre_eV": -1.66, "lower_mark_eV": -4.1, "upper_mark_eV": -0.3}, "Pd 4d": {"electrons_per_atom": 9.2, "centre_eV": -3.9, "lower_mark_eV": -4.7, "upper_mark_eV": -2.2}, "Cu 3d": {"electrons_per_atom": 9.7, "centre_eV": -3.36, "lower_mark_eV": -4.1, "upper_mark_eV": -2.4}}, "states_at_the_fermi_level_per_eV_per_atom": 0.75, "mean_states_per_eV_per_atom_in_ranges_from_the_fermi_level": {"−1.5 to 0 eV": 1.0, "−0.3 to 0 eV": 0.99, "0 to 0.3 eV": 0.67, "0 to 1.5 eV": 0.82}, "shares_at_the_fermi_level_percent": {"Hf 5d": 77, "Pd 4d": 3, "Cu 3d": 1, "the rest": 19}, "states_at_the_fermi_level_per_eV_per_atom_of_its_element": {"Hf 5d": 0.77, "Pd 4d": 0.21, "Cu 3d": 0.061}}, "ground_state": {"method": "r²SCAN", "program": "our DFT code", "energy_above_hull_meV_per_atom": 42, "magnetic_order": "none"}, "notes_on_the_results": {"notes": ["Within 1.5 eV of the Fermi level the density of states, per eV and atom and averaged over about 0.1 eV, is highest (1.28) at +1.25 eV. Within 1.5 eV of the Fermi level it is lowest (0.62) at +0.95 eV."]}, "run_times": {"this_property": ["Our DFT code, r²SCAN single point with density of states (8 atoms, 8×8×8 k-mesh, 15×15×15 k-mesh for the density of states): 28 s on 16 vCPUs (AMD EPYC)."]}}